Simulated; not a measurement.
{"formula": "USi2", "space_group": "I4_1/amd", "property": "relaxed structure and ground state", "method": {"name": "r²SCAN0", "program": "dft", "in_general": "The crystal is relaxed with density functional theory in a plane-wave PAW code, using r²SCAN0, a hybrid of r²SCAN with a quarter of exact exchange, with spin. DFT starts from a learned potential's guess (PET-MAD or PET-OMat) where that lies near the starting structure, and from the starting structure too where the guess goes far. A few collinear magnetic orders are tried wherever a moment survives, and the relaxation keeps the starting symmetry unless such an order lowers it. All this is at 0 K, for perfectly ordered crystals, without zero-point energy, spin–orbit coupling, a Hubbard U or long-range dispersion forces. Here r²SCAN relaxes each crystal first and searches its magnetic orders. r²SCAN0 then relaxes it again on a coarser k-mesh, and its energy is corrected to the usual mesh by the change that r²SCAN shows between the two. In HSE06, where we tested it, that leaves an error of about 2 meV per atom in an insulator, and up to 20 in a metal. Where both functionals give a crystal no moments and a gap of over 0.15 eV, and r²SCAN shows that the coarser mesh displaces its structure, that is corrected in the same way.", "caveats": ["Elemental U has several states of the f electrons in r²SCAN0, and we haven't checked that the lowest is found. So a formation energy is less sure than usual.", "The moments on uranium are the spins alone, without the orbital moment, which opposes the spin and is usually as large or larger. The real moments on uranium, and their order, may be quite different, and in many such metals they vanish.", "Real samples usually lack some of their Si. This is the ideal structure, with none missing."]}, "notes": ["The moments on uranium are the spins alone, without the orbital moment, which opposes the spin and is usually as large or larger. The real moments on uranium, and their order, may be quite different, and in many such metals they vanish.", "Uranium has no stable isotope, so this crystal is radioactive.", "r²SCAN0 began from r²SCAN's result, and ran on a coarser k-mesh. Its energy is corrected to the usual mesh by the change that r²SCAN shows between the two, which in a metal leaves it uncertain by 5 to 20 meV per atom.", "Elemental U has several states of the f electrons in r²SCAN0, and we haven't checked that the lowest is found. So a formation energy is less sure than usual."], "caution": "Some of these results are doubtful; see the notes after them.", "values": {"volume_Å3_per_atom": 19.17, "density_g_per_cm3": 8.5, "formation_energy_eV_per_atom": -0.799, "band_gap_eV": 0.0, "magnetic_order": "antiferromagnetic", "net_spin_moment_μB_per_formula_unit": 0.0, "largest_atomic_spin_moment_μB": 2.46}, "structure": {"origin_choice": 2, "cell": {"a": 3.96, "c": 14.669}, "sites": [["U", "4a", 0, 0.75, 0.125], ["Si", "8e", 0, 0.25, 0.2931]], "relaxed_in": "r²SCAN0", "starting_structure": "a calculated one from the Materials Project", "before_relaxation": {"left_out_as_compressed": true, "compared_with": "the relaxed cell, which is over 3% larger"}}, "notes_on_the_results": {"notes": ["Relaxed USi₂: space group I4_1/amd, 6 atoms in the primitive cell, 19.17 Å³ per atom, 8.50 g/cm³", "Neighbours: U has 12 Si (8 at 3.05 and 4 at 3.16 Å). Si has 3 Si (2 at 2.35 and 1 at 2.40 Å) and 6 U (4 at 3.05 and 2 at 3.16 Å). The shortest U–U distance is 3.96 Å.", "Formation energy: −0.799 eV per atom, from α-U (space group Cmcm) and Si (space group Fd-3m).", "Magnetism: antiferromagnetic, with no net moment. Spins are opposed in half of the U–U pairs at 3.96 Å and in 1/4 at 4.17 Å. The spins form (112) layers 2.6 Å apart, two up and two down. The moments within atomic spheres, whose radii are about 0.4 of each atom's shortest bond and so grow with it, are U ±2.46 μB. This order is the lowest that a search in r²SCAN found from eight collinear starts. In r²SCAN itself, the best order with opposed spins lies 2.0 meV per U below parallel spins.", "A second start, with a U on the open shells, didn't converge in at least one of the states that were compared. So a lower state may have been missed, which can lie 0.2 eV per atom below this one.", "This order strains the crystal by up to 1.4% and shifts atoms by up to 0.01 Å, which is averaged out in the structure above.", "r²SCAN had relaxed the crystal to 18.70 Å³ per atom.", "Band gap (r²SCAN0): none, so it is a metal."]}, "run_times": {"this_calculation": ["r²SCAN single point, 8 runs (6 atoms): from 6 s (400 k-points, light settings) to 37 s (800 k-points, spin-polarised) on 4 vCPUs (AMD EPYC), summing to 2.5 min.", "r²SCAN single point, 15 runs (spin-polarised): from 20 s (12 atoms, 288 k-points, light settings) to 5.5 min (24 atoms, 288 k-points) on 16 vCPUs, summing to 35 min.", "r²SCAN relaxation, 5 runs (spin-polarised): from 28 s (6 atoms, 400 k-points, 6 steps) to 6.2 min (24 atoms, 96 k-points, 8 steps) on 16 vCPUs (AMD EPYC), summing to 17 min.", "r²SCAN0 single point, 3 runs (24 atoms, 64 k-points, spin-polarised): 31 to 33 min each on 32 vCPUs (AMD EPYC), summing to 97 min.", "PBEsol+U single point, with its SCF unconverged (24 atoms, 9 k-points, spin-polarised): 4.5 min on 4 vCPUs (AMD EPYC).", "PBEsol+U single point, 4 runs (24 atoms, 9 k-points, spin-polarised): 20 s to 5.8 min each on 4 vCPUs (AMD EPYC), summing to 7.8 min.", "PBEsol+U single point (24 atoms, 9 k-points, spin-polarised): 4.0 min on 16 vCPUs (AMD EPYC).", "PBEsol+U search for the lowest filling of the orbitals, 2 runs (24 atoms, 9 k-points, spin-polarised, light settings): 2.6 to 7.0 min each on 4 vCPUs (AMD EPYC).", "r²SCAN0 single point, with its SCF unconverged, 2 runs (24 atoms, 64 k-points, spin-polarised): 14 to 23 min each on 32 vCPUs (Intel Xeon).", "r²SCAN0 relaxation, 2 runs (24 atoms, 64 k-points, spin-polarised): 1.8 h (5 steps) and 2.0 h (6 steps) on 32 vCPUs (AMD EPYC).", "Together these used 211 vCPU-hours."]}}